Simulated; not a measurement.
{"formula": "Y6NiI10", "space_group": "P-1", "property": "band gap under pressure", "method": {"name": "r²SCAN+rVV10, from cells of slightly less and more volume with the shape and atoms relaxed, at 0 K", "program": "dft", "known_error": "In our tests of r²SCAN on nine mostly stiff crystals without moments, the gap's dE/d ln V was on average 1.0 eV from the measured one and its dE/dP 7 meV per GPa, though a soft crystal's error per GPa can be many times that."}, "notes": ["The slopes leave out spin–orbit coupling, which can change them."], "caution": "The crystal's structure or ground state is in some doubt; see the notes after the results.", "structure": {"cell": {"a": 7.572, "b": 9.507, "c": 9.516, "alpha": 107.5, "beta": 97.12, "gamma": 105.09}, "sites": [["Y", "2i", 0.0284, 0.7153, 0.9142], ["Y", "2i", 0.1125, 0.0387, 0.7597], ["Y", "2i", 0.3475, 0.1246, 0.1645], ["Ni", "1a", 0, 0, 0], ["I", "2i", 0.0875, 0.3737, 0.8141], ["I", "2i", 0.2157, 0.7342, 0.6438], ["I", "2i", 0.2688, 0.0907, 0.4683], ["I", "2i", 0.3632, 0.4612, 0.2773], ["I", "2i", 0.4516, 0.8101, 0.0948]], "relaxed_in": "r²SCAN+rVV10", "starting_structure": "a measured one from the Crystallography Open Database"}, "values": {"gap_slope_with_pressure_meV_per_GPa": -95.3, "gap_slope_with_log_volume_eV": 2.07, "least_direct_gap_slope_with_log_volume_eV": 2.08, "hydrostatic_bulk_modulus_GPa": 21.8}, "ground_state": {"method": "r²SCAN+rVV10", "program": "dft", "energy_above_hull_meV_per_atom": 0, "band_gap_eV": 0.6, "band_gap_with_spin_orbit_eV": 0.59, "magnetic_order": "none"}, "notes_on_the_results": {"notes": ["With 2% less and more volume (steps of 0.02 in ln V), and the shape and atoms relaxed, the pressure changes by +0.47 and −0.40 GPa, which is a bulk modulus of 21.8 GPa. Each 1% of volume changes a by 0.31%, b by 0.28% and c by 0.31%, and the angles too.", "The r²SCAN+rVV10 gap changes by −42 meV when squeezed and by +41 meV when stretched, so dE/d ln V is 2.07 eV and dE/dP is −95.3 meV per GPa.", "The least direct gap changes by −42 meV when squeezed and by +41 meV when stretched, so its dE/d ln V is 2.08 eV and its dE/dP is −95.5 meV per GPa.", "The remaining notes are on the crystal's structure and ground state.", "At its size, the gap in r²SCAN+rVV10 is typically 20 to 40% too narrow, by our tests, and can be under half the real one."]}, "run_times": {"this_property": ["r²SCAN+rVV10 relaxation in a fixed cell, 9 runs (17 atoms, 80 k-points): from 42 s (3 steps) to 82 s (4 steps) on 16 vCPUs (AMD EPYC), summing to 9.7 min.", "r²SCAN+rVV10 single point with band energies, 3 runs (17 atoms, 36 k-points, bands at 65 k-points): 22 to 28 s each on 16 vCPUs (AMD EPYC), summing to 74 s.", "Together these used 2.9 vCPU-hours."]}}